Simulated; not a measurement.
{"formula": "GaAlTeS", "space_group": "P3m1", "property": "refractive index and optical absorption", "method": {"name": "r²SCAN+rVV10 by independent particles, moved to HSE06's gap, without excitons, local fields, phonons or spin–orbit coupling", "program": "dft", "known_error": "In our tests on 54 crystals with direct gaps over 1.2 eV, it missed the refractive index measured below the gap by 3% on average, while Abbe numbers were about a quarter too high, and absorption near the edge was often only half the measured."}, "notes": ["Local fields would lower the index and the absorption most for light polarised perpendicular to its layers. In our tests on four layered semiconductors, that index less the one within the layers was 0.2 to 0.6 too high, so a large birefringence may be half the real one, and a small one many times too small or of the wrong sign. If p, d or f levels of Te form a band edge, spin–orbit coupling mixes them, which can brighten a weak or forbidden transition, though not one that parity forbids, and can shrink the spread between polarisations.", "The onsets share the error of HSE06's gap. In our tests on 150 semiconductors to which it gave 1 to 4 eV, HSE06 missed the measured gap by 0.3 eV on average, and was up to about 1 eV too narrow in ionic ones.", "The remaining notes are on the crystal's structure and ground state.", "The gap in r²SCAN+rVV10 is typically 20 to 30% too narrow, by our tests.", "With spin–orbit coupling a gap in r²SCAN+rVV10 is usually too narrow, so it needn't be nearer the real one than the gap without."], "caution": "Some of these results are doubtful; see the notes after them.", "values": {"refractive_index_at_long_wavelengths": 2.69, "electronic_permittivity": 7.25, "refractive_index_at_589_nm": 2.97, "refractive_index_at_589_nm_by_polarisation": {"across c": 3.0, "along c": 2.91}, "birefringence_at_long_wavelengths": 0.143, "birefringence_at_589_nm": 0.086, "abbe_number": null, "onset_of_direct_absorption_at_1_per_μm_eV": 1.95, "onset_above_band_gap_eV": 0.34, "onset_of_direct_absorption_at_10_per_μm_eV": 2.87, "direct_absorption_at_589_nm_per_μm": 1.6, "efficiency_of_an_ideal_solar_cell_0.5_μm_thick_by_direct_absorption_percent": 19.9}, "structure": {"cell": {"a": 3.842, "c": 8.163}, "sites": [["Ga", "1a", 0, 0, 0], ["Al", "1a", 0, 0, 0.3016], ["Te", "1b", "1/3", "2/3", 0.8325], ["S", "1c", "2/3", "1/3", 0.4104]], "relaxed_in": "r²SCAN+rVV10", "starting_structure": "a calculated one from the Alexandria database"}, "ground_state": {"method": "r²SCAN+rVV10", "program": "dft", "energy_above_hull_meV_per_atom": 107, "magnetic_order": "none"}, "notes_on_the_results": {"notes": ["Every transition is moved up by 0.29 eV, which makes the least direct gap 1.61 eV, as in HSE06. That is also its band gap.", "The transition across r²SCAN+rVV10's least direct gap, at A, is weak: its Kane energy 2|p|²/m is 0.86 eV, as a mean over polarisations (1.3 across c and 0.00 along c). That is summed over the 2 transitions within about 0.03 eV of the lowest. The first transition at that point whose mean Kane energy is 1 eV or more lies 0.28 eV higher.", "Direct absorption that is under 1 per μm, but can still matter in a thick piece, begins at the least direct gap of 1.61 eV.", "Some polarisation reaches 1 per μm at 1.92 eV, and at 2.51 eV all of them do, a spread of 0.59 eV. By axis, it is first reached at 2.51 eV across c and 1.92 eV along c.", "Up to 9 eV, the mean ε₂, smoothed by 0.1 eV, has peaks of 16 at 4.9 eV and 7.8 at 7.3 eV.", "Light of 589 nm lies above the direct gap, so the index there is the real part of a complex one, which we haven't tested and which can change fast with the wavelength. The mean index rises by 0.2018 from 656 to 486 nm, for an Abbe number of 9.8, which doesn't count, since the crystal absorbs at or near those wavelengths.", "Sunlight (AM1.5G) offers 25.0 mA/cm² above the band gap of 1.61 eV, of which a film 500 nm thick on a mirror, with no reflection at its front, absorbs 16.6. With only the radiative loss of a perfect absorber with that gap, a film's efficiency would be 19.9%.", "Spin–orbit coupling, which is left out, narrows the least direct gap by 0.32 eV, and may move the onsets by as much. The absorption at 589 nm could then be much stronger. A solar cell's efficiency could be far from this one."]}, "run_times": {"this_property": ["HSE06 single point with band energies (4 atoms, 196 k-points, bands at 3 k-points): 17 s on 16 vCPUs (AMD EPYC).", "r²SCAN+rVV10 single point with independent-particle optics (4 atoms, 243 k-points, 39 bands, k·p interpolation between the k-points): 19 s on 4 vCPUs (AMD EPYC).", "r²SCAN+rVV10 single point with independent-particle optics (4 atoms, 243 k-points, 1 k-point for the optics, 7 empty bands): 11 s on 4 vCPUs (AMD EPYC).", "Together these used 6.5 vCPU-minutes."]}}